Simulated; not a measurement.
{"formula": "Sn3N4", "space_group": "Fd-3m", "property": "relaxed structure and ground state", "method": {"name": "OFR2", "program": "VASP 6.6.1", "in_general": "The crystal is relaxed with density functional theory in VASP, a plane-wave PAW code, using OFR2, a meta-GGA functional that takes the density's Laplacian in place of the orbitals' kinetic energy, with spin. DFT starts from a learned potential's guess (PET-MAD or PET-OMat) where that lies near the starting structure, and from the starting structure too where the guess goes far. A few collinear magnetic orders are tried wherever a moment survives, and the relaxation keeps the starting symmetry unless such an order lowers it. All this is at 0 K, for perfectly ordered crystals, without zero-point energy, spin–orbit coupling, a Hubbard U or long-range dispersion forces. VASP gives the energies, forces and stresses, and our own optimiser moves the atoms and the cell, with the stress corrected for the finite cutoff. In our tests 14 of 17 magnets with up to four atoms gave a result, for 4 to 38 core-hours each, and most larger ones hadn't after three hours on 16 CPUs. Its stress missed its energy's slope by enough to move the volumes of elemental H, Mn and Fe by 4 to 5%, and its forces on Zr were noisy by up to 0.08 eV/Å. Two elements that it doesn't take here converged in it to energies that seem too low by over 0.1 eV per atom, and a compound could do the same.", "caveats": ["In our tests this functional took one or more elements, which it isn't run on, to energies that seem too low by over 0.1 eV per atom. A compound could do the same."]}, "values": {"volume_Å3_per_atom": 13.23, "density_g_per_cm3": 7.39, "formation_energy_eV_per_atom": 0.045, "band_gap_eV": 0.42, "least_direct_gap_eV": 0.42, "magnetic_order": "none"}, "structure": {"origin_choice": 2, "cell": {"a": 9.048}, "sites": [["Sn", "8a", 0.125, 0.125, 0.125], ["Sn", "16d", 0.5, 0.5, 0.5], ["N", "32e", 0.2591, 0.2591, 0.2591]], "relaxed_in": "OFR2", "starting_structure": "a calculated one from the Materials Project", "before_relaxation": {"space_group": "Fd-3m", "origin_choice": 2, "cell": {"a": 9.048}, "sites": [["Sn", "8a", 0.125, 0.125, 0.125], ["Sn", "16d", 0.5, 0.5, 0.5], ["N", "32e", 0.259, 0.259, 0.259]]}}, "notes_on_the_results": {"notes": ["Relaxed Sn₃N₄: space group Fd-3m, 14 atoms in the primitive cell, 13.23 Å³ per atom, 7.39 g/cm³", "Neighbours: Sn1 has 4 N at 2.10 Å [SnN₄ tetrahedron]. Sn2 has 6 N at 2.18 Å [SnN₆ octahedron, angles 86 to 94°]. N has 4 Sn (1 at 2.10 and 3 at 2.18 Å). The shortest Sn–Sn distance is 3.20 Å.", "Formation energy: 0.045 eV per atom, from grey Sn (space group Fd-3m) and N₂ molecules.", "Magnetism: no moments survive from a start with parallel spins.", "Band gap (OFR2): 0.42 eV, direct, at Γ."]}, "run_times": {"this_calculation": ["VASP, OFR2 single point, 2 runs (14 atoms): 2.7 min (3×3×3 k-mesh, spin-polarised, light settings) and 3.1 min (5×5×5 k-mesh) on 4 vCPUs (AMD EPYC).", "The learned potential PET-OMat, finite-difference Hessian to precondition DFT's relaxation (14 atoms): 13 s on 4 vCPUs (AMD EPYC).", "VASP, OFR2 relaxation (14 atoms, 4×4×4 k-mesh, 3 steps): 6.3 min on 4 vCPUs (AMD EPYC).", "VASP, OFR2 single point with band energies (14 atoms, 5×5×5 k-mesh, bands at 49 k-points): 9.1 min on 4 vCPUs (AMD EPYC).", "Together these used 85 vCPU-minutes."]}}